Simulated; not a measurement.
{"fragment": "Cl", "formula": "Cl", "covered_by": "Cl*, 8 in the cell, or 5.2 a nm²", "face": "NbSi₂(10-12)", "about": "Part of a network of reactions for the thermal atomic layer deposition of NbSi2 on itself. The slab was cut from the crystal at rev-vdW-DF2's lattice (a = 4.810, c = 6.607 Å), and is 7.6 Å thick, with its lowest 52% of atoms held and Si outermost. In rev-vdW-DF2 it had the lowest surface energy, by only 1 to 3%, of 24 endings of 6 low-index faces that aren't polar, each in its smallest cell, at chemical potentials midway between those of the film's equilibria with its two neighbouring solids. In rev-vdW-DF2's tests of this slab with Cl, CO and an adatom, a finer k-mesh than the energies' moved an energy of adsorption by up to 0.006 eV (0.5%), a wider cell (where the site was the same) by 0.01 eV (1.0%), and more held layers by 0.03 eV (2.5%), where the percentages are of those energies' mean size.", "method": "Plane-wave PAW DFT in our DFT code. rev-vdW-DF2 made the structures and vibrations, from starts that learned potentials proposed, and r²SCAN+rVV10, optB88-vdW and RPBE are single points on those structures. optB88-vdW is close kin to rev-vdW-DF2, so their agreement shows little. RPBE has no dispersion, so it binds large fragments too weakly, to the slab and to each other. A star marks what is adsorbed. Energies are electronic, with no zero-point energy unless they say so. PET-MAD ran with D3 dispersion. The slab is Nb27Si60, with its lowest 45 atoms held, in a cell of 1.53 nm² by 22.5 Å, with a dipole correction. Its k-mesh is 2×2 shifted for structures and 3×3 shifted for energies, which are extrapolated from a Gaussian smearing of 0.2 eV. Each energy had a search for lower electronic states. rev-vdW-DF2's also tested for a magnet, and the other methods have spin only where it found one. In a bond or a structure the slab's atoms are marked (s) and the layer's (l), and z is from the slab's highest atom under the layer alone. Atoms count as bonded within 1.22 times the sum of their covalent radii plus 0.1 Å, and hollows of different stacking aren't told apart. Wavenumbers are with the slab held still, so by the reduced mass the stretch of a bond to one of its atoms is too low, by up to about half where that atom is much the lighter. The layer is held still too, so the stretch of a heavy atom's bond to one of its light atoms can be several times too low. The layer's copies are spectators, and whatever the equation names is added to them. Every structure has that same count, which stay whole on the slab but are arranged anew, and its energy is taken against the layer alone, as its own search arranged it, which needn't be the lowest way. What is added can squeeze the spectators into the rest of a small cell, which can cost more than on a wide face at this coverage. Only a metal atom that is added, bare or in a complex, may bond to spectators, and not if one of its ligands is their like. Any other bond to one counts as another species, and so as another step. Whether such a layer would form, or last at a process's temperature, isn't tested here.", "the_layer_alone_in_rev-vdW-DF2": {"copies_by_their_bonds": {"Cl to 1 Nb and 1 Si": 6, "Cl to 1 Si": 2}}, "known_errors": ["Against 9 binding energies of H, O and small molecules on Ru, Rh and Ir, derived from measurements, the mean absolute error was 0.33 eV (29% of the mean size) in rev-vdW-DF2, 0.49 (43%) in r²SCAN+rVV10, 0.33 (29%) in optB88-vdW and 0.29 (25%) in RPBE. In rev-vdW-DF2, all of them were too strong. RPBE's error is mostly that of NH₃ and two alkanes, which it binds too weakly or not at all. In rev-vdW-DF2, 7 differences between them of over 0.2 eV (0.61 on average) were 25% off, and 100% had the right sign. So rev-vdW-DF2 missed our pass mark (0.2 eV and 25%, with differences under 50% off and 85% right in sign). Trends between faces are barely tested. No measured case had a halogen, a precursor or a large ligand, or was on Mo or a compound.", "That check is of clean faces. Among spectators only two values were checked, water's binding among O on Ru and CO's barrier to burning among O on Rh (with 0.44 of a layer, against the measured 0.5), and the mean absolute error was 0.18 eV (20% of the mean size) in rev-vdW-DF2, 0.33 (37%) in r²SCAN+rVV10, 0.18 (21%) in optB88-vdW and 0.27 (30%) in RPBE. These are too few for a pass.", "A lower arrangement may exist. A fragment that is no step's reactant has seldom had such a start.", "Of 161 random states and tops on covered faces, a search twice as long from another seed found one lower by over 0.1 eV for 29 (18%), by 1.12 eV at most, and only a higher one for 25. It found one for 1 of the 2 that had none.", "In 14 random cases with no spin in the narrower cells, VASP's r²SCAN+rVV10 gave the saddles' heights over their two ends within 0.008 eV of this program's on average (1.0% of their mean size), and 0.04 eV at worst."], "search": "The learned potential PET-MAD relaxed 118 starts, and then 64 changes to the lowest. Another learned potential relaxed the lowest again. DFT relaxed 3 of the proposed structures.", "reaction": "Cl(g) → Cl*", "its_energy_eV": {"covered": {"rev-vdW-DF2": -3.47, "r²SCAN+rVV10": -3.5, "optB88-vdW": -3.48, "RPBE": -3.11, "range": "0.39 eV, 12% of their mean size (0.03 eV without RPBE)", "signs": "agree"}, "clean": {"rev-vdW-DF2": -3.73, "r²SCAN+rVV10": -3.81, "optB88-vdW": -3.67, "RPBE": -3.22}}, "rise_from_the_clean_face_eV": {"rev-vdW-DF2": 0.26, "r²SCAN+rVV10": 0.31, "optB88-vdW": 0.19, "RPBE": 0.11, "range": "0.20 eV, 92% of their mean size (0.12 eV without RPBE)", "signs": "agree"}, "in_rev-vdW-DF2": {"bonded": "Cl to 1 Si", "bonded_on_the_clean_face": "Cl to 1 Nb and 1 Si", "bonds_to_the_slab_Å": {"Cl1–Si(s)": [2.11]}, "bader_charge_e": -0.72, "work_function_eV": {"the_layer_alone": 5.1, "with_it": 5.29}, "to_the_nearest_spectators_Å": ["Cl1–Cl(l) 3.89", "Cl1–Cl(l) 4.41", "Cl1–Cl(l) 4.63"], "structure_Å": "Cl1 0.00 0.00 2.04; Si(s) -0.32 0.47 0.00; Cl(l) -3.50 1.56 1.42; Cl(l) 4.21 -0.84 1.02; Cl(l) 0.98 -4.41 1.02"}, "run_times": ["a search for a fragment's layers with the learned potential PET-MAD (107 atoms): 3,596 s on 16 vCPUs (AMD EPYC).", "anneals by molecular dynamics, and relaxations with a learned potential, and not DFT (95 atoms): 55 s on one shared H100.", "relaxations with a learned potential, and not DFT, 2 runs (95 to 96 atoms): 1 to 3 s each on one shared H100.", "rev-vdW-DF2 relaxation of a slab in our DFT code, 8 runs (95 to 96 atoms): 61 to 256 s each on 16 vCPUs (AMD EPYC, Intel Xeon).", "rev-vdW-DF2 single point on a slab in our DFT code, with a search for lower electronic states, 4 runs (95 to 96 atoms): 22 to 384 s each on 16 vCPUs (AMD EPYC, Intel Xeon).", "a search for a fragment's poses with the learned potential PET-MAD (88 atoms): 86 s on 16 vCPUs (AMD EPYC).", "a search for a fragment's poses among spectators with the learned potential PET-MAD (96 atoms): 367 s on 16 vCPUs (AMD EPYC).", "r²SCAN+rVV10 single point on a slab in our DFT code, with a search for lower electronic states, 2 runs (95 to 96 atoms): 227 to 241 s each on 16 vCPUs (AMD EPYC, Intel Xeon).", "optB88-vdW single point on a slab in our DFT code, with a search for lower electronic states, 2 runs (95 to 96 atoms): 53 to 60 s each on 16 vCPUs (AMD EPYC).", "RPBE single point on a slab in our DFT code, with a search for lower electronic states, 2 runs (95 to 96 atoms): 35 to 48 s each on 16 vCPUs (AMD EPYC).", "rev-vdW-DF2 force constants of an adsorbate by finite differences in our DFT code (96 atoms): 97 s on 16 vCPUs (AMD EPYC)."]}